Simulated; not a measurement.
{"formula": "Ag3ZnF6", "space_group": "P2_1/c", "property": "refractive index and optical absorption", "method": {"name": "r²SCAN by independent particles, moved to HSE06's gap, without excitons, local fields, phonons or spin–orbit coupling", "program": "dft", "known_error": "We have no test on magnets, and in our tests on 54 other crystals with direct gaps over 1.2 eV, it missed the refractive index measured below the gap by 3% on average."}, "notes": ["The onsets share the error of HSE06's gap. We have no test on such magnets, and in our tests on 44 magnetic insulators of 3d metals HSE06 missed the measured gap by 0.7 eV on average.", "The remaining notes are on the crystal's structure and ground state.", "r²SCAN can choose the wrong magnetic order, or give one to a crystal that really has none."], "caution": "Some of these results are doubtful; see the notes after them.", "values": {"refractive_index_at_long_wavelengths": 2.07, "electronic_permittivity": 4.3, "refractive_index_at_589_nm": 1.74, "refractive_index_at_589_nm_by_polarisation": {"along b": 1.89, "at 12° from c": 1.4, "at 18° from a": 1.9}, "birefringence_at_long_wavelengths": 0.387, "birefringence_at_589_nm": 0.498, "abbe_number": null, "onset_of_direct_absorption_at_1_per_μm_eV": 1.66, "onset_above_band_gap_eV": 0.01, "onset_of_direct_absorption_at_10_per_μm_eV": 1.66, "direct_absorption_at_589_nm_per_μm": 28, "efficiency_of_an_ideal_solar_cell_0.5_μm_thick_by_direct_absorption_percent": 29.2}, "structure": {"cell": {"a": 5.454, "b": 5.71, "c": 10.047, "beta": 119.99}, "sites": [["Ag", "2a", 0, 0, 0], ["Ag", "4e", 0.2711, 0.0609, 0.7555], ["Zn", "2d", 0.5, 0, 0.5], ["F", "4e", 0.1838, 0.035, 0.2884], ["F", "4e", 0.2596, 0.6974, 0.0635], ["F", "4e", 0.373, 0.203, 0.0629]], "relaxed_in": "r²SCAN", "starting_structure": "a calculated one from the Alexandria database"}, "ground_state": {"method": "r²SCAN", "program": "dft", "energy_above_hull_meV_per_atom": 15, "magnetic_order": "antiferromagnetic"}, "notes_on_the_results": {"notes": ["Every transition is moved up by 1.24 eV, which makes the least direct gap 1.66 eV, as in HSE06. That is also its band gap, to within 0.02 eV.", "The transition across r²SCAN's least direct gap is weak: its Kane energy 2|p|²/m is 0.02 eV, as a mean over polarisations. That is summed over the 2 transitions within about 0.03 eV of the lowest. No transition at that point up to 3.0 eV higher has a mean Kane energy of 1 eV. But absorption is strong just above that gap, so the transition across the least direct gap doesn't describe the edge.", "Up to 9 eV, the mean ε₂, smoothed, has peaks of 6.6 at 1.8 eV, 1.3 at 3.8 eV and 1.3 at 5.2 eV.", "Light of 589 nm lies above the direct gap, so the index there is the real part of a complex one, which we haven't tested and which can change fast with the wavelength. The mean index doesn't rise from 656 nm to 486, where it is 1.95 and 1.16, so it has no Abbe number.", "Sunlight (AM1.5G) offers 24.1 mA/cm² above the band gap of 1.65 eV, of which a film 500 nm thick on a mirror, with no reflection at its front, absorbs 23.5. With only the radiative loss of a perfect absorber with that gap, a film's efficiency would be 29.2%. That is as uncertain as the absorption near the edge.", "The shift exceeds the gap that it corrects, so the strength of the absorption near the edge is uncertain. Where that absorption is strong, the index is uncertain too, even at long wavelengths. In a magnet one shift for all transitions is crude, and those within an ion's own shell, which colour many such crystals, are missing.", "The remaining notes are on the crystal's structure and ground state.", "Without a U, the gap in r²SCAN of a compound with moments on an open d shell can be several times too narrow."]}, "run_times": {"this_property": ["HSE06 single point with band energies (40 atoms, 16 k-points, bands at 4 k-points, spin-polarised): 2.6 min on 32 vCPUs (AMD EPYC).", "r²SCAN single point with independent-particle optics, 2 runs (40 atoms, 80 k-points, spin-polarised): 1.8 min (1 k-point for the optics, 46 empty bands) and 70 min (117 empty bands) on 16 vCPUs (AMD EPYC).", "Together these used 20 vCPU-hours."]}}